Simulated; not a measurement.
{"formula": "NiRh9Pt2", "space_group": "P4/mmm", "property": "magnetic ground state among collinear orders", "method": {"name": "r²SCAN", "program": "dft", "known_error": "On metals of V to Ni other than oxides and halides in our tests, it told rightly whether a magnet has a net moment or is an antiferromagnet in 82 of 96, made strong magnets' net moments 14% too large on average, and gave moments to 13 of 22 that have no magnetic order. Its competing phases and elements may have used any of our builds. Put on one zero, their energies agreed within 0.13 meV per atom in nine of ten, but about one magnetic run in fifty ended in another state."}, "notes": ["The moments are spins alone, and a site's is that within a sphere whose radius is about 0.4 of its atom's shortest bond.", "A label such as Rh1 counts that element's sites, in the structure's order.", "The values with spin–orbit coupling rest on a further run, with no atom moved and the spins started along c. All the others leave it out.", "Moments that are too large can reverse the polarisation's sign, as they do in iron.", "In our tests r²SCAN made most magnetic metals' net moments too large, a few by over half. A weak moment can be several times too large, and even a large one may not be real."], "caution": "Some of these results are doubtful; see the notes after them.", "structure": {"cell": {"a": 3.811, "c": 11.4}, "sites": [["Ni", "1a", 0, 0, 0], ["Rh", "1c", 0.5, 0.5, 0], ["Rh", "2e", 0, 0.5, 0.5], ["Rh", "2h", 0.5, 0.5, 0.3309], ["Rh", "4i", 0, 0.5, 0.1608], ["Pt", "2g", 0, 0, 0.3313]], "relaxed_in": "r²SCAN", "starting_structure": "a calculated one from the Alexandria database"}, "values": {"magnetic_order": "ferromagnetic", "kind_of_order_is_decided_in_this_method": false, "net_moment_μB_per_formula_unit": 3.58, "magnetisation_T": 0.25, "site_moments_μB": {"Ni": 1.06, "Rh1": 0.58, "Rh2": -0.09, "Rh3": 0.15, "Rh4": 0.46, "Pt": 0.08}, "spin_polarisation_at_fermi_level_percent": -5, "with_spin_orbit": {"sizes_of_spin_moments_μB": {"Ni": 1.03, "Rh": {"from": 0.08, "to": 0.5}}, "net_spin_moment_μB_per_formula_unit": 2.86}, "without_it_on_the_same_k_points": {"sizes_of_spin_moments_μB": {"Ni": 1.04, "Rh": {"from": 0.06, "to": 0.52}}, "net_spin_moment_μB_per_formula_unit": 2.74}, "list_of_orders": [{"order": "parallel spins", "energy_meV_per_magnetic_atom": 0}, {"order": "spins opposed in none of the Ni–Ni pairs at 3.81 Å and all of the Rh4–Rh4 pairs at 7.74 Å", "energy_meV_per_magnetic_atom": 2.7}, {"order": "spins opposed in all of the Ni–Ni pairs at 3.81 Å (no moment on Rh)", "energy_meV_per_magnetic_atom": 68}]}, "ground_state": {"method": "r²SCAN", "program": "dft", "energy_above_hull_meV_per_atom": 33}, "notes_on_the_results": {"notes": ["By their coarse meshes of k-points, the list's energies can be several meV off.", "The polarisation is averaged over about 0.1 eV, and is negative since it favours the minority spin.", "The magnetic order is undecided, since the lowest states are too close to rank with confidence. One of them has opposed spins and no net moment, and the values are for another.", "This is the lowest state found from 30 collinear starts. The list's distances and energies, per magnetic atom, are from rougher runs with fewer k-points, on the structure relaxed from parallel spins. With the two compared states relaxed and with the full k-points, the best other state lies 2.5 meV per magnetic atom higher. The list leaves out further states, from +80 up. The atoms that count as magnetic here are all of the Ni and 1/9 of the Rh."]}}